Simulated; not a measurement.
{"formula": "Zr2AgAl3", "space_group": "R-3m", "property": "plasma frequency and Fermi velocity", "method": {"name": "r²SCAN", "program": "The DFT code and BoltzTraP2 26.3.1", "known_error": "In our tests on 28 metals, its plasma frequencies missed the measured ones by 13% in the median and were mostly too high, most of all in the magnets Fe and FeSn, at 1.7 and 2.6 times the measured."}, "notes": ["BoltzTraP2 interpolated the bands from 580 irreducible k-points. The sums over the Fermi surface are at 300 K, without spin–orbit coupling. The plasma frequency is Drude's, unscreened. All electrons are taken to have one mean free path λ, which isn't calculated. Correlations that make electrons heavier are left out.", "These are the figures of the magnetic order that is given, and can change much with that order.", "The remaining notes are on the crystal's structure and ground state.", "r²SCAN can give a metal moments that are too large, or that the real one lacks, and can choose the wrong order."], "values": {"plasma_frequency_eV": 3.64, "rms_fermi_velocity_1e5_m_per_s": 4.24, "resistivity_times_mean_free_path_1e-16_ohm_m2": 16.9, "lowest_plasma_frequency_eV": 3.55, "highest_plasma_frequency_eV": 3.82, "resistivity_times_mean_free_path_along_best_axis_1e-16_ohm_m2": 15.2, "resistivity_times_mean_free_path_along_worst_axis_1e-16_ohm_m2": 17.8, "spin_polarisation_of_current_percent": -6}, "structure": {"cell": {"a": 5.387, "c": 12.812}, "sites": [["Zr", "6c", 0, 0, 0.378], ["Ag", "3a", 0, 0, 0], ["Al", "9d", 0.5, 0, 0.5]], "relaxed_in": "r²SCAN", "starting_structure": "a calculated one, made by putting other elements into a structure from the Materials Project or the Crystallography Open Database and relaxing it with the learned potential PET-OMat"}, "ground_state": {"method": "r²SCAN", "program": "dft", "energy_above_hull_meV_per_atom": 7, "magnetic_order": "ferromagnetic"}, "notes_on_the_results": {"notes": ["The plasma frequency is 3.55 eV in the ab plane and 3.82 along c, with a root mean square of 3.64.", "The resistivity times λ is 17.8 × 10⁻¹⁶ Ω m² in the ab plane and 15.2 along c, with a harmonic mean of 16.9.", "The mean plasma frequency is 2.49 eV for the majority spin and 2.66 eV for the minority spin, which add in squares. In these sums the two spins have 0.18 and 0.32 states per eV and atom, with root-mean-square velocities of 4.80 and 3.89 × 10⁵ m/s. With one relaxation time, the current's spin polarisation is 6%, in favour of the minority spin.", "The remaining notes are on the crystal's structure and ground state.", "The crystal lies 7 meV per atom above another structure of this formula, one from our own calculations in space group P6_3/mmc."]}, "run_times": {"this_property": ["r²SCAN single point with band energies, 5 runs (6 atoms, 1,024 k-points, spin-polarised): from 9 s (bands at 85 k-points) to 17 s (bands at 580 k-points) on 16 vCPUs (AMD EPYC), summing to 68 s.", "BoltzTraP2, band interpolation and Boltzmann transport, 3 runs (6 atoms, 8 bands): from 7 s (85 irreducible k-points) to 10 s (580 irreducible k-points) on 4 vCPUs (AMD EPYC), summing to 24 s.", "Together these used 20 vCPU-minutes."]}}